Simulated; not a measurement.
{"formula": "V2Pd4Au3", "space_group": "C2/m", "property": "relaxed structure and formation energy", "method": {"name": "r²SCAN", "program": "dft", "known_error": "On magnetic metals in our tests, it missed measured formation enthalpies by 0.08 eV per atom and volumes by 2% on average. Its competing phases and elements may have used any of our builds. Put on one zero, their energies agreed within 0.13 meV per atom in nine of ten, but about one magnetic run in fifty ended in another state."}, "notes": ["A learned potential took the relaxation's first steps, and DFT finished it. No distortion of lower symmetry was looked for, except any that an order of spins or orbitals brings, so the crystal may be unstable against one.", "In our tests the cohesive energies of 22 transition metals missed by 0.4 eV per atom on average, and a compound carries its elements' errors in proportion.", "The states at the Fermi level are averaged over about 0.1 eV.", "A label such as Pd1 counts that element's sites, in the structure's order.", "The formation energy is relative to bcc V, fcc Pd (ferromagnetic in r²SCAN, unlike the real metal; the moments lower that metal by about 10 meV per Pd atom) and fcc Au.", "Our list of phases has no other structure of this formula, so none was compared.", "r²SCAN can give a metal moments that are too large, or that the real one lacks, and can choose the wrong order."], "caution": "Some of these results are doubtful; see the notes after them.", "values": {"formation_energy_eV_per_atom": -0.187, "energy_above_hull_meV_per_atom": 41, "cohesive_energy_eV_per_atom": 4.19, "band_gap_eV": 0.0, "states_at_fermi_level_per_eV_per_atom": 0.63, "unenhanced_sommerfeld_coefficient_mJ_per_K2_per_mol_of_atoms": 1.49, "density_g_per_cm3": 13.23, "volume_Å3_per_atom": 15.6, "magnetic_order": "antiferromagnetic", "kind_of_order_is_decided_in_this_method": true, "net_moment_μB_per_formula_unit": 0.0, "formation_energy_with_spin_orbit_eV_per_atom": -0.196, "band_gap_with_spin_orbit_eV": 0.0, "states_at_fermi_level_with_spin_orbit_per_eV_per_atom": 0.66, "dimensions_of_bonding": 3, "is_polar": false, "nearest_neighbours_Å": {"Pd–Pd": 2.73, "V–Pd": 2.73, "Pd–Au": 2.78}, "neighbours": {"V": "6 Pd at 2.73 to 2.81 Å, 4 Au (2 at 2.80 and 2 at 2.81 Å) and 2 V at 2.82 Å [cuboctahedron]", "Pd1": "6 Pd (2 at 2.73, 2 at 2.82 and 2 at 2.86 Å), 3 V (2 at 2.73 and 1 at 2.81 Å) and 3 Au (1 at 2.78 and 2 at 2.82 Å) [cuboctahedron]", "Pd2": "4 Pd (2 at 2.73 and 2 at 2.82 Å), 3 V (2 at 2.74 and 1 at 2.78 Å) and 5 Au (1 at 2.78, 2 at 2.83 and 2 at 2.94 Å) [cuboctahedron]", "Au1": "6 Pd (2 at 2.78 and 4 at 2.82 Å), 4 V at 2.81 Å and 2 Au at 2.82 Å [cuboctahedron]", "Au2": "5 Pd (1 at 2.78, 2 at 2.83 and 2 at 2.94 Å), 2 V at 2.80 Å and 5 Au (1 at 2.80, 2 at 2.82 and 2 at 2.87 Å) [cuboctahedron]"}, "lowest_mixture_of_other_formulas": [{"formula": "VPd3Au2", "space_group": "Cmmm", "share_of_atoms": 0.667, "formation_energy_eV_per_atom": -0.213, "structure_is_from": "Alexandria"}, {"formula": "VPdAu", "space_group": "C2/c", "share_of_atoms": 0.333, "formation_energy_eV_per_atom": -0.256, "structure_is_from": "Alexandria"}], "energy_above_that_mixture_meV_per_atom": 41}, "structure": {"cell": {"a": 9.196, "b": 2.817, "c": 11.633, "beta": 111.26}, "sites": [["V", "4i", 0.4481, 0, 0.7797], ["Pd", "4i", 0.2185, 0, 0.8864], ["Pd", "4i", 0.324, 0, 0.3246], ["Au", "2a", 0, 0, 0], ["Au", "4i", 0.1067, 0, 0.4396]], "relaxed_in": "r²SCAN", "before_relaxation": {"source": "a calculated one from the Alexandria database", "space_group": "C2/m", "cell": {"a": 9.217, "b": 2.812, "c": 11.739, "beta": 111.66}, "sites": [["V", "4i", 0.4493, 0, 0.7797], ["Pd", "4i", 0.2156, 0, 0.885], ["Pd", "4i", 0.3199, 0, 0.3226], ["Au", "2a", 0, 0, 0], ["Au", "4i", 0.1046, 0, 0.437]]}}, "notes_on_the_results": {"notes": ["The values with spin–orbit coupling rest on a further run, with no atom moved and the spins started along c. All the others leave it out. The coupling's change in the states at the Fermi level is only rough, above all near a band's edge, since its tetrahedra aren't corrected for the bands' curvature.", "The hull is built from a list of measured and predicted phases of these elements, in the same method. Most of those were relaxed by a learned potential and then loosely by DFT, which in a few left the potential's cell as it was. Where a further search of such a phase's structure and magnetic order ended lower and lowers the hull, that result counts.", "In its magnetic order, a distortion strains the crystal by up to 0.4%, which is averaged out in the structure that is given."]}, "run_times": {"relaxation_and_ground_state": ["The learned potential PET-OMat, first guess at the structure, which DFT may not use (9 atoms): 11 s on 4 vCPUs (AMD EPYC).", "r²SCAN single point, 2 runs (9 atoms): 11 s (80 k-points, spin-polarised) and 14 s (240 k-points, light settings) on 4 vCPUs.", "r²SCAN single point, 21 runs (spin-polarised): from 6 s (9 atoms, 288 k-points, light settings) to 2.0 min (36 atoms, 72 k-points, light settings) on 16 vCPUs, summing to 10 min.", "r²SCAN relaxation, 2 runs (spin-polarised, 6 steps): 33 s (9 atoms, 320 k-points) and 35 s (18 atoms, 144 k-points) on 16 vCPUs.", "r²SCAN single point with band energies, 2 runs (18 atoms, 352 k-points, spin-polarised): 3.1 min (bands at 223 k-points) and 3.4 min (bands at 222 k-points) on 16 vCPUs (Intel Xeon).", "r²SCAN single point with density of states (18 atoms, 72 k-points, 576-point k-mesh for the density of states, spin-polarised): 76 s on 16 vCPUs (Intel Xeon).", "r²SCAN+SOC single point with density of states (18 atoms, 72 k-points, 576-point k-mesh for the density of states): 7.1 min on 16 vCPUs (Intel Xeon).", "Together these used 7.0 vCPU-hours."]}}